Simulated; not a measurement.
{"formula": "MgRh3Ga2", "space_group": "P4/mmm", "property": "Bader charges", "method": {"name": "r²SCAN, with Bader's analysis of the density", "program": "our DFT code", "known_error": "In our tests on over 100 crystals, our DFT code's and VASP's mean charges of an element differed by 0.01 e in the median, and by about 0.3 e at most, in perchlorates, where our DFT code's match a calculation with all the electrons."}, "notes": ["Sites are numbered by element in the order of the structure's list, and are given only where an element's atoms differ by 0.05 e or more.", "A Bader charge is not an oxidation state: in a salt it's usually smaller, and in an alloy it also counts how the atoms share the space.", "Our own script averages the atoms' charges, and gives any maximum of the density on a bond between two like atoms of a non-metal or metalloid to those atoms.", "Electrons between the atoms, as in an electride, count as an atom's unless the density has a maximum there."], "structure": {"cell": {"a": 3.025, "c": 9.097}, "sites": [["Mg", "1a", 0, 0, 0], ["Rh", "1d", 0.5, 0.5, 0.5], ["Rh", "2h", 0.5, 0.5, 0.1803], ["Ga", "2g", 0, 0, 0.3322]], "relaxed_in": "r²SCAN", "starting_structure": "a calculated one from the Open Quantum Materials Database"}, "values": {"mean_charges_e": {"Mg": 1.59, "Rh": -0.96, "Ga": 0.65}, "charges_of_unlike_sites_e": {"Rh1": -0.63, "Rh2": -1.13}, "mean_basin_volumes_Å3": {"Mg": 5.1, "Rh": 18.8, "Ga": 10.9}}, "ground_state": {"method": "r²SCAN", "program": "our DFT code", "energy_above_hull_meV_per_atom": 37, "magnetic_order": "none"}, "notes_on_the_results": {"notes": ["The remaining notes are on the crystal's structure and ground state.", "The crystal lies 37 meV per atom above another structure of this formula, one built by analogy with a form of TmRh₃Ga₂, in space group P-3m1."]}, "run_times": {"this_property": ["Our DFT code, r²SCAN single point with Bader charges (6 atoms, 1,024 k-points): 21 s on 4 vCPUs (Intel Xeon)."]}}